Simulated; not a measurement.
{"material": "amorphous Si₃₅Ge₃₄Te₃₁", "nominal_atomic_percent": {"Ge": 34.0, "Si": 35.0, "Te": 31.0}, "how_its_cells_were_made": "A learned potential (a NEP) cooled 6 melts of about 100 atoms (starting temperature 1200 K) at 0.7 K/ps, under 0.3 GPa, and another, PET-MAD, annealed them. VASP, in r²SCAN+rVV10 without spin, then relaxed each glass's atoms and volume at 0 K. The melts were cooled under a load, which was chosen to bring six trial glasses near their measured densities. So fast a quench leaves more disorder than a real glass has, and the composition may really crystallise or unmix.", "cell": "Number 4 of 6. One cell's values scatter about the glass's.", "atoms_in_the_cell": {"Ge": 34, "Si": 35, "Te": 31}, "structure": {"method": "A learned potential's quench, last relaxed in r²SCAN+rVV10 by our DFT code.", "cubic_cell_side_angstrom": 14.246, "positions_angstrom": {"Ge": [[7.77, 9.21, 5.88], [8.47, 9.87, 11.68], [8.49, 9.65, 14.1], [6.27, 1.95, 6.2], [5.07, 10.39, 1.54], [7.13, 6.17, 8.52], [6.92, 0.17, 4.75], [12.9, 9.07, 11.75], [13.19, 6.66, 10.62], [2.95, 9.53, 2.45], [3.76, 8.37, 4.58], [3.87, 4.34, 8.87], [3.75, 6.34, 11.79], [1.38, 5.78, 1.12], [9.17, 1.33, 10.66], [5.67, 1.05, 11.83], [4.21, 4.9, 6.48], [6.13, 9.28, 11.06], [9.15, 11.81, 0.98], [8.97, 3.62, 3.43], [8.6, 12.33, 11.66], [3.81, 13.96, 0.33], [11.9, 12.51, 9.93], [1.91, 7.26, 8.01], [9.86, 8.27, 6.89], [8.98, 13.3, 5.64], [5.52, 12.31, 14.21], [7.91, 3.68, 5.7], [4.58, 8.4, 12.73], [6.49, 5.65, 6.19], [4.75, 13.27, 8.16], [2.04, 5.11, 13.02], [3.84, 10.03, 6.4], [9.83, 4.21, 7.19]], "Si": [[6.34, 12.94, 12.05], [12.98, 2.06, 8.03], [9.61, 13.41, 9.76], [6.15, 4.3, 9.73], [2.67, 6.55, 5.82], [2.34, 1.54, 3.1], [5.01, 13.13, 4.14], [11.67, 4.44, 5.72], [6.01, 9.68, 7.46], [8.13, 13.28, 7.92], [6.51, 11.7, 8.46], [10.05, 13.13, 13.37], [5.45, 11.48, 10.52], [14.0, 4.87, 12.13], [13.15, 6.16, 6.29], [7.43, 0.77, 2.51], [9.44, 6.32, 8.2], [14.11, 6.06, 8.43], [4.17, 3.06, 2.96], [5.71, 8.0, 9.08], [4.28, 2.9, 5.3], [6.36, 11.43, 3.28], [3.28, 13.67, 2.62], [10.57, 9.05, 10.8], [4.83, 1.84, 13.93], [6.97, 2.12, 10.09], [6.02, 2.45, 1.62], [0.98, 1.66, 13.81], [1.58, 8.27, 0.84], [8.29, 11.19, 4.63], [12.28, 7.95, 13.88], [7.15, 12.89, 1.62], [2.87, 2.85, 13.07], [6.51, 0.78, 8.24], [3.76, 6.71, 9.41]], "Te": [[1.61, 11.75, 2.98], [10.45, 6.46, 10.56], [7.51, 4.48, 1.46], [10.72, 5.5, 3.63], [9.91, 7.58, 0.48], [12.42, 2.03, 5.56], [1.45, 9.73, 7.46], [2.05, 1.73, 5.61], [13.43, 2.33, 12.15], [10.32, 10.83, 3.09], [9.51, 1.41, 13.28], [1.47, 13.47, 13.52], [6.4, 7.53, 4.3], [13.75, 14.02, 8.65], [0.15, 2.12, 1.96], [6.06, 5.12, 12.13], [0.69, 3.64, 8.6], [6.24, 8.25, 0.6], [3.11, 12.25, 9.95], [12.35, 12.51, 12.63], [12.59, 5.43, 14.17], [3.32, 12.62, 6.02], [10.9, 3.02, 9.33], [12.04, 8.26, 5.41], [2.35, 9.71, 13.05], [0.66, 5.81, 4.5], [3.89, 5.5, 2.26], [13.56, 9.22, 1.45], [9.88, 1.32, 2.57], [3.26, 1.63, 10.87], [10.82, 10.13, 8.5]]}}, "density": {"method": "The volume that VASP's r²SCAN+rVV10 gave after the learned potential's quench.", "known_error": "It was about 4% under the measured density in 32 chalcogenide glasses and films.", "g_per_cm3": 4.25}, "thermal_conductivity": {"method": "Calculated by the harmonic theory of Allen and Feldman, in r²SCAN+rVV10 without spin, by our plane-wave PAW DFT code. That relaxed the cell's atoms again at its volume, to 0.003 eV/Å, and found its force constants by perturbation theory, at 300 eV and Γ. They were interpolated to 4×4×4 wavevectors, with the long-ranged forces of the Born charges. A mode's diffusivity sums its couplings to the others by the heat flux, and we gave that sum's delta function a Gaussian's standard deviation of 0.54 meV, which is four spacings of the lower half of the modes. The modes have Bose–Einstein statistics, and the structure is frozen at every temperature. Anharmonicity, the long free paths of sound waves, any electrons' heat and a film's interfaces are left out.", "known_error": "It usually reads low, and it failed its check on changes. For about 35 chalcogenide glasses and films at room temperature, it gave a median of about 0.75 of the measured value, and 0.6 to 1.15 for eight in ten. Most bulk selenides read about 0.7, as did Ge₂Sb₂Te₅, the best-measured film, while one laboratory's films and two Te-rich glasses mostly read high. It followed the changes among bulk Ge–Ga–Se glasses, but among like tellurides it did worse than assuming none. Other temperatures are unchecked, and many such glasses soften or crystallise below 600 K.", "at_300_k_w_per_m_k": 0.166, "along_x_y_and_z_at_300_k_w_per_m_k": [0.141, 0.182, 0.176], "by_temperature_w_per_m_k": {"100 K": 0.143, "150 K": 0.156, "200 K": 0.161, "250 K": 0.165, "300 K": 0.166, "400 K": 0.168, "500 K": 0.169, "600 K": 0.17}}, "dielectric_response": {"method": "Perturbation theory in r²SCAN+rVV10 by our DFT code, on one shifted k-point, with the ions' part from the harmonic modes at Γ. One soft mode can dominate that part in a cell.", "known_error": "These weren't checked against measurements, and defect levels in a quenched cell's gap can inflate them. In 99 chalcogenide cells the electronic constant was a median 6% above that of a method in VASP, and the static one 9%. In this cell, the program warned that the k-points may be too few for this response.", "electronic_dielectric_constant": 12.9, "static_dielectric_constant": 16.1, "mean_born_charges_e": {"Ge": 0.49, "Si": 0.6, "Te": -1.21}}, "run_times": ["r²SCAN+rVV10 relaxation, perturbation theory with a field and Allen–Feldman sums in our DFT code (100 atoms): 790 s on 16 vCPUs (AMD EPYC)."]}